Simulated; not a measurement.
{"material": "amorphous Hf₇₆La₁₆Si₈ oxynitride with 44% N", "family": "amorphous high-κ oxides", "design": {"base": "Hf", "second": "Si", "second_percent": 8, "third": "La", "third_percent": 16, "fourth": null, "fourth_percent": 0, "nitrogen": 44}, "nominal_atomic_percent": {"Hf": 29.53, "La": 6.22, "N": 26.9, "O": 34.24, "Si": 3.11}, "method": "One cell of this glass, which learned potentials quenched from the melt and DFT then relaxed. One cell's values scatter about the glass's. Springs kept the hot anions from pairing. So fast a quench leaves more disorder than a real glass has, and the composition may really crystallise or unmix. VASP then calculated the cells in r²SCAN+rVV10 at one k-point, without spin. A cell counts as relaxed if no force is over 0.15 eV/Å. A learned potential proposes how the ions follow a strain or a field, and directions in which it slides are pinned. That can leave one cell's modulus a fifth too high. The moduli are Voigt's averages, an upper bound. Neighbours are counted within 1.32 times the cation's usual distance to its three nearest anions, and their means are over the cations. The mean bond length averages each kind of bond's median. The formation energy is from the elements' crystals and molecules, whose runs had their own cutoff and k-meshes, with no correction. The electrons' responses are plain r²SCAN's. The spectrum is of independent electrons on a finer mesh, with the empty bands raised by HSE06's shift. Tauc's line is fitted where α is 30,000 to 200,000 per cm, and no gap is given where it ends well below the cells' lowest transitions. The index is at 633 nm, from ε∞ in a finite field, with that spectrum's dispersion.", "check_against_measurements": {"summary": "Against measurements on dense films and bulk glasses of oxides and oxynitrides, this method's mean error, and its root-mean-square error in a change, were: density 1% low and 5% (45 cases); Young's modulus 18% low and 21% (29 cases); index 1% high and 3% (34 cases); dielectric constant κ 3% low and 37% (76 cases); Tauc gap 13% low and 23% (31 cases, and 1 with no value). Over amorphous materials of all sorts, they were 1% high and 2% for 50 bond lengths, and 1% high and 13% for 53 coordination numbers. No formation energy or thermal conductivity was compared.", "properties": {"density": {"bar": "met", "least_change_taken_as_resolved": "12%"}, "Young's modulus": {"bar": "missed, with an error in a change of 21% (23% among films), against a bar of 11% and 64% for predicting no change", "least_change_taken_as_resolved": "26%"}, "refractive index": {"bar": "missed, with an error in a change of 4.1% among films, against a bar of 3.5% and 19% for predicting no change", "least_change_taken_as_resolved": "7%"}, "dielectric constant κ": {"bar": "missed, with an error in a change of 37% (45% among films), against a bar of 15% and 90% for predicting no change", "least_change_taken_as_resolved": "57%"}, "Tauc gap": {"bar": "missed, with an error in a change of 23%, against a bar of 9% and 39% for predicting no change", "least_change_taken_as_resolved": "26%"}, "mean bond length": {"bar": "missed, with an error in a change of 2.7% among films, against a bar of 2% and 22% for predicting no change", "least_change_taken_as_resolved": "4%"}, "mean coordination number": {"bar": "missed, with an error in a change of 13% (15% among films), against a bar of 10% and 69% for predicting no change", "least_change_taken_as_resolved": "17%"}}}, "atoms_in_the_cell": {"Hf": 31, "La": 6, "N": 28, "O": 35, "Si": 3}, "density_g_per_cm3": 8.353, "youngs_modulus_gpa": 107.574, "mean_coordination": 5.625, "mean_bond_length_angstrom": 2.174, "formation_energy_ev_per_atom": -2.701, "static_dielectric_constant": 17.515, "refractive_index": 2.294, "tauc_gap_ev": 3.635, "bulk_modulus_gpa": 104.239, "shear_modulus_gpa": 40.502, "electronic_dielectric_constant": 4.983, "hse06_gap_between_levels_at_gamma_ev": 3.813, "failures": [], "structure_from_the_learned_potential": {"cubic_cell_side_angstrom": 11.382, "positions_angstrom": {"Hf": [[3.944, 3.614, 0.668], [7.362, 7.639, 10.961], [6.853, 3.857, 10.08], [5.904, 0.91, 8.231], [8.126, 10.827, 10.419], [0.959, 2.996, 1.443], [6.701, 8.473, 7.61], [1.371, 4.98, 10.49], [1.653, 7.457, 8.155], [9.61, 5.324, 1.405], [10.292, 2.296, 9.06], [6.525, 3.54, 2.265], [11.055, 8.051, 0.088], [2.719, 11.004, 1.045], [8.176, 10.488, 2.29], [10.594, 2.686, 4.918], [9.849, 9.425, 8.384], [11.051, 11.206, 0.104], [4.241, 3.63, 7.877], [0.85, 9.775, 6.309], [4.487, 6.248, 9.844], [4.47, 6.838, 1.838], [5.607, 0.845, 0.727], [3.622, 10.818, 4.822], [9.037, 0.573, 6.572], [0.452, 0.261, 3.385], [9.142, 1.943, 1.661], [2.333, 1.437, 9.8], [1.355, 8.816, 2.777], [1.22, 4.075, 7.443], [6.857, 1.064, 4.433]], "La": [[0.816, 5.642, 3.346], [4.121, 3.336, 4.383], [4.486, 9.603, 9.837], [7.405, 3.785, 6.449], [9.609, 5.796, 9.008], [9.3, 8.414, 5.069]], "N": [[7.301, 0.941, 2.147], [0.222, 9.748, 4.209], [6.88, 5.877, 9.947], [7.593, 8.972, 9.455], [10.099, 9.668, 10.605], [7.328, 9.941, 3.983], [0.034, 4.003, 9.181], [0.426, 9.033, 8.25], [0.299, 4.382, 5.484], [5.092, 4.972, 2.102], [9.221, 6.95, 0.138], [2.491, 10.778, 3.119], [6.25, 2.96, 8.338], [2.695, 5.134, 8.487], [0.723, 1.389, 5.113], [1.111, 9.613, 0.894], [2.075, 3.132, 11.039], [7.054, 1.003, 6.471], [10.068, 10.179, 6.468], [9.884, 2.36, 6.997], [6.73, 3.083, 4.239], [2.404, 11.208, 6.43], [9.372, 1.087, 11.225], [6.295, 0.369, 10.21], [0.135, 4.798, 0.868], [2.828, 2.894, 6.391], [8.323, 3.765, 1.256], [10.834, 2.439, 2.821]], "O": [[9.038, 1.148, 4.562], [6.884, 7.92, 5.577], [0.32, 1.003, 10.01], [5.222, 7.565, 0.019], [5.673, 10.197, 7.794], [4.637, 10.441, 0.919], [9.864, 5.486, 3.288], [1.158, 1.895, 7.914], [3.057, 7.771, 9.567], [3.694, 1.415, 0.184], [4.65, 4.2, 10.013], [0.202, 6.053, 7.453], [0.417, 6.823, 10.062], [8.863, 7.904, 7.458], [8.768, 3.613, 9.439], [2.744, 7.298, 2.813], [3.208, 5.69, 0.176], [5.814, 7.766, 3.011], [9.256, 5.405, 6.475], [4.811, 2.295, 2.24], [5.973, 2.891, 0.259], [2.458, 3.729, 2.458], [8.982, 0.051, 8.631], [2.09, 8.198, 6.368], [5.278, 7.433, 8.355], [7.524, 9.582, 0.698], [10.105, 11.152, 2.143], [5.123, 4.409, 6.294], [11.328, 7.521, 2.071], [11.106, 7.001, 5.111], [4.764, 9.264, 4.887], [4.804, 0.962, 4.638], [2.602, 10.905, 10.288], [1.108, 0.923, 1.337], [3.96, 1.567, 8.541]], "Si": [[6.163, 8.704, 4.306], [1.858, 1.452, 6.443], [10.778, 5.72, 6.032]]}}, "structure_relaxed_by_dft": {"cubic_cell_side_angstrom": 11.375, "positions_angstrom": {"Hf": [[3.942, 3.601, 0.673], [7.371, 7.662, 10.95], [6.876, 3.857, 10.122], [5.912, 0.933, 8.244], [8.137, 10.858, 10.401], [0.948, 2.964, 1.402], [6.685, 8.489, 7.582], [1.405, 4.989, 10.469], [1.692, 7.417, 8.152], [9.596, 5.325, 1.358], [10.289, 2.302, 9.036], [6.509, 3.555, 2.263], [11.084, 8.063, 0.067], [2.724, 10.991, 1.085], [8.187, 10.484, 2.292], [10.583, 2.708, 4.889], [9.829, 9.414, 8.367], [11.059, 11.209, 0.126], [4.244, 3.635, 7.9], [0.85, 9.729, 6.313], [4.536, 6.255, 9.866], [4.425, 6.834, 1.819], [5.596, 0.843, 0.749], [3.623, 10.792, 4.846], [9.04, 0.59, 6.563], [0.438, 0.241, 3.417], [9.111, 1.957, 1.653], [2.327, 1.417, 9.796], [1.311, 8.78, 2.795], [1.216, 4.059, 7.431], [6.833, 1.07, 4.433]], "La": [[0.822, 5.6, 3.282], [4.107, 3.351, 4.396], [4.503, 9.6, 9.86], [7.405, 3.795, 6.462], [9.634, 5.799, 8.997], [9.291, 8.392, 5.07]], "N": [[7.291, 0.936, 2.162], [0.149, 9.733, 4.213], [6.859, 5.881, 9.954], [7.573, 8.999, 9.444], [10.111, 9.683, 10.591], [7.343, 9.892, 3.976], [0.041, 4.009, 9.169], [0.402, 8.964, 8.227], [0.33, 4.386, 5.442], [5.07, 4.976, 2.091], [9.244, 6.954, 0.064], [2.451, 10.708, 3.154], [6.256, 2.977, 8.354], [2.682, 5.129, 8.501], [0.74, 1.423, 5.103], [1.099, 9.592, 0.918], [2.095, 3.131, 11.021], [7.049, 1.032, 6.468], [10.059, 10.172, 6.471], [9.897, 2.386, 6.961], [6.727, 3.089, 4.238], [2.387, 11.183, 6.436], [9.364, 1.104, 11.215], [6.285, 0.374, 10.228], [0.119, 4.778, 0.842], [2.827, 2.884, 6.431], [8.283, 3.768, 1.156], [10.808, 2.462, 2.8]], "O": [[9.035, 1.139, 4.55], [6.873, 7.88, 5.567], [0.318, 1.074, 10.066], [5.235, 7.582, 0.028], [5.651, 10.218, 7.799], [4.643, 10.418, 0.938], [9.833, 5.465, 3.256], [1.14, 1.866, 7.921], [3.086, 7.772, 9.571], [3.667, 1.399, 0.239], [4.678, 4.207, 10.029], [0.234, 6.038, 7.423], [0.438, 6.817, 10.033], [8.829, 7.9, 7.459], [8.767, 3.622, 9.392], [2.699, 7.252, 2.816], [3.215, 5.706, 0.176], [5.786, 7.733, 3.004], [9.278, 5.417, 6.44], [4.809, 2.305, 2.26], [5.947, 2.873, 0.276], [2.425, 3.718, 2.445], [8.971, 0.098, 8.616], [2.135, 8.202, 6.377], [5.285, 7.44, 8.348], [7.548, 9.587, 0.693], [10.097, 11.179, 2.128], [5.105, 4.408, 6.308], [11.291, 7.495, 2.043], [11.13, 7.01, 5.078], [4.774, 9.247, 4.885], [4.781, 0.961, 4.634], [2.579, 10.886, 10.321], [1.12, 0.895, 1.391], [3.965, 1.562, 8.556]], "Si": [[6.162, 8.669, 4.292], [1.851, 1.437, 6.446], [10.806, 5.72, 5.997]]}}, "run_times": ["melt and quench on the learned potential PET-MAD-S 1.6 (with VASP's single points, to correct its pressure), 6 runs (98 to 103 atoms): 5,101 to 5,627 s each on 4 vCPUs (AMD EPYC).", "r²SCAN+rVV10 relaxation in VASP, 6 runs (98 to 103 atoms): 664 to 6,885 s each on 16 vCPUs (AMD EPYC, Intel Xeon).", "r²SCAN response to a field in VASP, 4 runs (98 to 103 atoms): 3,348 to 4,121 s each on 16 vCPUs (AMD EPYC).", "r²SCAN+rVV10 force constants in VASP, 4 runs (98 to 103 atoms): 1,152 to 1,550 s each on 16 vCPUs (AMD EPYC, Intel Xeon).", "r²SCAN+rVV10 elastic constants in VASP, 6 runs (98 to 103 atoms): 1,055 to 4,278 s each on 16 vCPUs (AMD EPYC, Intel Xeon).", "HSE06 levels in VASP, 4 runs (98 to 103 atoms): 306 to 501 s each on 16 vCPUs (AMD EPYC).", "r²SCAN optical spectrum in VASP, 4 runs (98 to 103 atoms): 855 to 1,256 s each on 16 vCPUs (AMD EPYC)."]}